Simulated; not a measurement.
{"formula": "ScHf2TaCo8", "space_group": "R3m", "property": "magnetic ground state among collinear orders", "method": {"name": "r²SCAN", "program": "dft", "known_error": "On metals of V to Ni other than oxides and halides in our tests, it told rightly whether a magnet has a net moment or is an antiferromagnet in 82 of 96, made strong magnets' net moments 14% too large on average, and gave moments to 13 of 22 that have no magnetic order. Its competing phases and elements may have used any of our builds. Put on one zero, their energies agreed within 0.13 meV per atom in nine of ten, but about one magnetic run in fifty ended in another state."}, "notes": ["The moments are spins alone, and a site's is that within a sphere whose radius is about 0.4 of its atom's shortest bond.", "A label such as Hf1 counts that element's sites, in the structure's order.", "The values with spin–orbit coupling rest on a further run, with no atom moved and the spins started along c. All the others leave it out.", "The polarisation is averaged over about 0.1 eV.", "Moments that are too large can reverse the polarisation's sign, as they do in iron.", "r²SCAN puts the magnetic metals Cr, Fe and Co too low in energy beside many of their compounds, so one that has been made can seem unstable, most of all where that element is among its competing phases.", "In our tests r²SCAN made most magnetic metals' net moments too large, a few by over half. A weak moment can be several times too large, and even a large one may not be real."], "caution": "Some of these results are doubtful; see the notes after them.", "structure": {"cell": {"a": 4.842, "c": 23.708}, "sites": [["Sc", "3a", 0, 0, 0], ["Hf", "3a", 0, 0, 0.1249], ["Hf", "3a", 0, 0, 0.503], ["Ta", "3a", 0, 0, 0.6278], ["Co", "3a", 0, 0, 0.3136], ["Co", "3a", 0, 0, 0.8135], ["Co", "9b", 0.1662, 0.8338, 0.8975], ["Co", "9b", 0.167, 0.833, 0.3963]], "relaxed_in": "r²SCAN", "starting_structure": "a calculated one, made by putting other elements into a structure from the Materials Project or the Crystallography Open Database and relaxing it with the learned potential PET-OMat"}, "values": {"magnetic_order": "ferromagnetic", "kind_of_order_is_decided_in_this_method": true, "net_moment_μB_per_formula_unit": 8.35, "magnetisation_T": 0.61, "site_moments_μB": {"Sc": -0.27, "Hf1": -0.3, "Hf2": -0.25, "Ta": -0.32, "Co1": 1.38, "Co2": 1.33, "Co3": 1.36, "Co4": 1.38}, "spin_polarisation_at_fermi_level_percent": 3, "with_spin_orbit": {"sizes_of_spin_moments_μB": {"Sc": 0.27, "Hf": 0.27, "Ta": 0.31, "Co": 1.36}, "net_spin_moment_μB_per_formula_unit": 8.28}, "without_it_on_the_same_k_points": {"sizes_of_spin_moments_μB": {"Sc": 0.28, "Hf": 0.27, "Ta": 0.32, "Co": 1.36}, "net_spin_moment_μB_per_formula_unit": 8.28}, "list_of_orders": [{"order": "parallel spins", "energy_meV_per_magnetic_atom": 0}, {"order": "spins opposed in all of the Co1–Co3 pairs at 2.41 Å, none of the Co1–Co4 pairs at 2.41 Å, none of the Co2–Co4 pairs at 2.43 Å and none of the Co2–Co3 pairs at 2.43 Å", "energy_meV_per_magnetic_atom": 25}, {"order": "spins opposed in none of the Co1–Co3 pairs at 2.41 Å, none of the Co1–Co4 pairs at 2.41 Å, none of the Co2–Co4 pairs at 2.43 Å and all of the Co2–Co3 pairs at 2.43 Å", "energy_meV_per_magnetic_atom": 35}]}, "ground_state": {"method": "r²SCAN", "program": "dft", "energy_above_hull_meV_per_atom": 50}, "notes_on_the_results": {"notes": ["By their coarse meshes of k-points, the list's energies can be several meV off.", "The opposed moments on Sc, Hf and Ta are too small to count in the order's name, and over 0.5 μB they would make it ferrimagnetic.", "This is the lowest state found from 20 collinear starts. The list's distances and energies, per Co, are from rougher runs with fewer k-points, on the structure relaxed from parallel spins. With the two compared states relaxed and with the full k-points, the best other state of short period (spins opposed in all of the Co1–Co3 pairs at 2.41 Å, none of Co1–Co4 at 2.41 Å, none of Co2–Co4 at 2.43 Å and all of Co2–Co3 at 2.43 Å) lies 49 meV per Co higher. An order that turns over less often, as with two layers up and two down, or unevenly, as with one spin in four, lies closer to parallel spins, at +23 meV per Co with the full k-points, but isn't counted as the best other state. At least one more order whose period is longer than the shortest in its direction lies closer too, and isn't counted either. The list leaves out further states, from +37 up."]}}